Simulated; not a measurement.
{"formula": "In2GeS4", "space_group": "Pnma", "property": "electronic permittivity and Born charges", "method": {"name": "HSE06 perturbation theory, with the ions held, on the structure from r²SCAN", "program": "dft", "known_error": "In our tests of HSE06 on 19 crystals without moments, the electronic permittivity was typically 2% from the measured one, and at worst 35% too low."}, "notes": ["Those differ slightly, which adds to the error of any difference between the runs, and can by itself fail a check.", "The structure's stability wasn't tested in HSE06."], "caution": "Some of these results are doubtful; see the notes after them.", "structure": {"cell": {"a": 12.707, "b": 3.891, "c": 12.839}, "sites": [["In", "4c", 0.0711, 0.25, 0.0955], ["In", "4c", 0.1247, 0.25, 0.6371], ["Ge", "4c", 0.3189, 0.25, 0.8662], ["S", "4c", 0.0889, 0.25, 0.4478], ["S", "4c", 0.265, 0.25, 0.1877], ["S", "4c", 0.3803, 0.25, 0.4741], ["S", "4c", 0.4673, 0.25, 0.7421]], "relaxed_in": "r²SCAN", "starting_structure": "a guess, made by putting other elements into another crystal's structure, and relaxing or resizing it with learned potentials"}, "values": {"electronic_permittivity": null, "refractive_index": null, "principal_refractive_indices": null, "birefringence": null, "reflectance_below_the_gap": null, "electronic_polarisability_Å3_per_formula_unit": null, "electronic_permittivity_tensor": null, "born_charges_e": null}, "ground_state": {"method": "r²SCAN", "program": "dft", "energy_above_hull_meV_per_atom": 43, "magnetic_order": "none"}, "notes_on_the_results": {"notes": ["The numbers that follow are only as calculated, and are too unsure to count as results. The response to a field didn't converge with the k-points of our usual mesh, and no finer one was run.", "Electronic permittivity ε∞, with the ions held: 6.82 along a, 7.75 along b and 7.36 along c, with a mean of 7.31. Well below the gap and above the vibrations, the mean gives a refractive index of 2.704, and the birefringence is 0.172.", "Born charges in e, as means over directions, with their range over an element's sites: In +3.40 to +3.69, Ge +2.83, S −2.60 to −2.32.", "Where the gap without exact exchange is narrow or closed, as it is here, HSE06's electronic permittivity can be far off.", "The remaining notes are on the crystal's structure and ground state.", "At its size, the gap in r²SCAN is typically 20 to 40% too narrow, by our tests, and can be under half the real one."]}, "run_times": {"this_property": ["HSE06 single point (28 atoms, 12 k-points): 38 s on 16 vCPUs (AMD EPYC).", "HSE06 DFPT permittivity and Born charges with their ground state (28 atoms, 12 k-points): 36 min on 32 vCPUs (AMD EPYC).", "r²SCAN DFPT permittivity and Born charges with their ground state (28 atoms, 12 k-points): 2.8 min on 16 vCPUs (AMD EPYC).", "r²SCAN DFPT permittivity and Born charges with their ground state (28 atoms, 40 k-points, 176-point k-mesh for the density and further k-points of its own for the field's response): 5.2 min on 16 vCPUs (AMD EPYC).", "Together these used 22 vCPU-hours."]}}